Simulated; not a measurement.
{"formula": "BaMn2Bi2", "space_group": "I4/mmm", "property": "surface energy and band edges", "of": {"face": "(1 0 1)", "termination": "Bi, with Mn at 0.50 Å beneath it as cut"}, "method": {"name": "r²SCAN+rVV10 on a slab, with HSE06 for the band edges that are marked so", "program": "dft", "known_error": "Magnets with a gap are untested, and on ten faces of other crystals ionisation energies were on average 0.8 eV too low in r²SCAN and 0.4 eV off in HSE06, and up to 1.7 and 1.1 too low."}, "notes": ["The slab was started in the crystal's magnetic order, and no other was tried at the face.", "The moments are sizes, for each element's outermost atoms, however deep those lie. Each is within a sphere whose radius is about 0.4 of its atom's shortest bond, so a change in that bond at the face changes the value by that alone.", "The slab's atoms weren't shaken in DFT, so any distortion that orders the orbitals at the face may have been missed. In our tests with a U on six faces whose ions have a choice of orbitals, shaking lowered two surface energies, by 12 and 23%.", "The slab is bare and stoichiometric. A learned potential (PET-OMat) chose its cut and starting positions, from which r²SCAN+rVV10 relaxed it, with its middle held. A reconstruction may have been missed.", "The remaining notes are on the crystal's structure and ground state.", "The ground state's two gaps alone don't show whether spin–orbit coupling has inverted the bands.", "Without spin–orbit coupling, the gap in r²SCAN+rVV10 of a compound of Pb, Bi or Po can be far wider than the real one, as it is in PbTe and Bi₂Te₃.", "With spin–orbit coupling a gap in r²SCAN+rVV10 is usually too narrow, unless the bands are inverted, so it needn't be nearer the real one than the gap without.", "r²SCAN+rVV10 can choose the wrong magnetic order, or give one to a crystal that really has none."], "caution": "Some of these results are doubtful; see the notes after them.", "values": {"surface_energy_J_per_m2": 0.75, "ionisation_energy_eV": 4.41, "electron_affinity_eV": 3.99, "ionisation_energy_hse06_eV": 4.55, "electron_affinity_hse06_eV": 3.87, "gap_at_face_eV": 0.42, "tensile_surface_stress_averaged_over_directions_N_per_m": 0.0, "outer_atoms_move_out_from_slab_middle_A": {"Bi": 0.09}, "moment_within_spheres_of_topmost_atoms_μB": {"Mn": 4.28}, "their_moment_within_spheres_in_the_crystal_μB": {"Mn": 4.25}}, "structure": {"cell": {"a": 4.479, "c": 14.611}, "sites": [["Ba", "2a", 0, 0, 0], ["Mn", "4d", 0, 0.5, 0.25], ["Bi", "4e", 0, 0, 0.3679]], "relaxed_in": "r²SCAN+rVV10", "starting_structure": "a calculated one from the Materials Project", "slab": {"atoms": 30, "thickness_A": 25.7, "surface_cell": {"a": 4.48, "b": 7.96, "gamma": 106.3}}}, "ground_state": {"method": "r²SCAN+rVV10", "program": "dft", "energy_above_hull_meV_per_atom": 0, "magnetic_order": "antiferromagnetic"}, "notes_on_the_results": {"notes": ["The cut breaks 11.7 Ba–Bi (3.71 Å) and 5.8 Mn–Bi (2.83 Å) bonds per nm², besides 5.8 Mn–Mn (3.17 Å) contacts, for the two new faces together.", "The values leave out spin–orbit coupling, which takes the crystal's gap from 0.42 to 0.20 eV, and can move both band edges. If it inverts the bands, the real face may have states that cross the gap.", "Another cut of this face gives 0.79 J/m²."]}, "run_times": {"this_property": ["The learned potential PET-OMat, first guess at the structure, which DFT may not use (5 atoms): 10 s on 4 vCPUs (AMD EPYC).", "The learned potential PET-OMat, screening and relaxations of candidate slabs, 3 runs (at most 96 atoms): from 40 s (1 face) to 2.6 min (13 faces) on 16 vCPUs, summing to 4.0 min.", "r²SCAN+rVV10 relaxation in a fixed cell, 8 runs (spin-polarised, cell with vacuum): from 37 s (20 atoms, 16 k-points, 6 steps) to 4.0 min (60 atoms, 9 k-points, 6 steps) on 16 vCPUs (AMD EPYC), summing to 12 min.", "r²SCAN+rVV10 single point, 13 runs (spin-polarised): from 11 s (10 atoms, 5×5×5 k-mesh) to 3.4 min (60 atoms, 16 k-points, cell with vacuum) on 16 vCPUs (AMD EPYC), summing to 12 min.", "r²SCAN+rVV10 single point, 3 runs (spin-polarised): from 40 s (5 atoms, 224 k-points) to 41 s (20 atoms, 9 k-points, cell with vacuum) on 4 vCPUs (AMD EPYC), summing to 2.0 min.", "r²SCAN+rVV10 single point with band energies, 4 runs (spin-polarised, cell with vacuum): from 69 s (30 atoms, 25 k-points, bands at 16 k-points) to 8.9 min (60 atoms, 16 k-points, bands at 20 k-points) on 16 vCPUs (AMD EPYC), summing to 15 min.", "r²SCAN+rVV10 single point with band energies, 2 runs (5 atoms, bands at 1 k-point, spin-polarised): 10 s (75 k-points) and 14 s (147 k-points) on 4 vCPUs (AMD EPYC).", "HSE06 single point with band energies (5 atoms, 75 k-points, bands at 6 k-points, spin-polarised): 34 s on 16 vCPUs (AMD EPYC).", "HSE06 single point (5 atoms, 75 k-points, spin-polarised): 37 s on 16 vCPUs (AMD EPYC).", "HSE06 single point, 4 runs (spin-polarised, cell with vacuum): from 2.0 min (20 atoms, 9 k-points) to 6.4 min (40 atoms, 6 k-points) on 16 vCPUs (AMD EPYC), summing to 14 min.", "Together these used 16 vCPU-hours.", "These runs were for 4 cuts of its faces together."]}}